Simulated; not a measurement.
{"material": "amorphous Si₀.₈Al₀.₂O₁.₃₈N₀.₃₅ on 4H-SiC", "family": "amorphous insulators on GaN and silicon carbide", "design": {"channel": "4H-SiC", "host": "Si", "guest": "Al", "share": 0.2, "nitrogen": 0.2}, "what": "one periodic stack of amorphous Si₀.₈Al₀.₂O₁.₃₈N₀.₃₅ and 4H-SiC(0001), with two interfaces", "formula": "Al8C120H24N16O64Si152", "method": "Quenched from the melt with the learned potential PET-MAD, and partly relaxed in r²SCAN with the channel's inner planes held. The barriers use this stack's line-up, HSE06 edges for the channel, and dielectric-dependent PBE0 edges for the vibrating glass. The channel is two mirrored halves, whose backs are capped with hydrogen and face each other across a gap.", "check_against_measurements": {"summary": "Barriers for holes were compared with 18 photoemission values from three groups, mostly of simple oxides on GaN. A change of insulator within one group's values was 0.63 eV off, against 1.03 eV for predicting no change, but among the metal oxides alone it was hardly better than predicting no change. Barriers for electrons failed the same check (1.6 eV off, no better than no change), and oxynitrides, the interface's own dipole and the other properties are unchecked.", "properties": {"barrier for holes": {"bar": "missed, with an error in a change of 0.63 eV, where 0.5 was allowed and predicting no change gives 1.03", "least_change_taken_as_resolved": "0.65 eV"}}, "failed": {"barrier for electrons": "an error in a change of 1.63 eV, against a bar of 0.50 and 1.60 for predicting no change"}}, "known_limit": "Against 12 measured cases on GaN and SiC, ten of this method's conduction edges were within about 0.8 eV, as often high as low. MgO's was about 3 eV too low, and that of an oxide of Al and Ti 1.5 eV too high. So a change in the barrier for electrons between insulators was no better than predicting none.", "caveats": ["By our own rule, a cell is partly crystallised if its cations' strongest Bragg peak is over half a perfect crystal's. Glassy ones have 0.15 to 0.4 of it, and some lie between.", "The hybrid's gaps of these glasses can miss those of real films by about 2 eV either way. Silica's is 9.9 eV against a measured 8.9 (Afanas'ev and Stesmans, 2000), and MgO's barriers on GaN are 2.3 eV for holes and 0.1 for electrons, against a measured 1.2 and 2.8 (Supardan and colleagues, 2019)."], "against_photoemission": "This very pair wasn't compared. In the check's SiO₂ on 4H-SiC, the insulator's conduction edge over the channel's valence edge is 0.13 eV above one group's measured value, and the barrier for holes is 0.88 eV above one group's measured value. Nitrogen moves the valence edge, and this design may miss by another amount.", "quench_ps": 13.8, "partly_crystallised": false, "strongest_bragg_peak_of_the_cations": 0.233, "barriers_ev": {"electrons": 2.774, "holes": 1.568}, "r2scan_gap_at_one_k_point_ev": 2.688, "largest_force_left_ev_angstrom": 0.075, "structure_from_learned_potential": {"lattice_angstrom": [[9.228, 5.328, 0.0], [-9.228, 5.328, 0.0], [0.0, 0.0, 44.416]], "sites_fractional": [["Si", 0.0103, 0.5031, 0.6159], ["Si", 0.1696, 0.8337, 0.6192], ["Si", 0.0029, 0.9973, 0.6208], ["Si", 0.1774, 0.3348, 0.6165], ["Si", 0.3419, 0.6693, 0.6152], ["Si", 0.3467, 0.1682, 0.6197], ["Si", 0.5051, 0.5041, 0.6166], ["Si", 0.6733, 0.8398, 0.6168], ["Si", 0.5121, 0.0031, 0.6161], ["Si", 0.6792, 0.3374, 0.6143], ["Si", 0.8397, 0.6647, 0.6175], ["Si", 0.8476, 0.1705, 0.6149], ["C", 0.1752, 0.6709, 0.6033], ["C", 0.3411, 0.9997, 0.6045], ["C", 0.1742, 0.1643, 0.6052], ["C", 0.3395, 0.5026, 0.6018], ["C", 0.5062, 0.836, 0.6024], ["C", 0.5072, 0.3371, 0.6032], ["C", 0.6732, 0.6709, 0.604], ["C", 0.8409, 0.0004, 0.6026], ["C", 0.6755, 0.1668, 0.6018], ["C", 0.8441, 0.5029, 0.6013], ["C", 0.0051, 0.8349, 0.6041], ["C", 0.0114, 0.3381, 0.6021], ["Si", 0.1677, 0.6677, 0.5603], ["Si", 0.3343, 0.9999, 0.561], ["Si", 0.1679, 0.1655, 0.5614], ["Si", 0.3339, 0.5, 0.5597], ["Si", 0.5008, 0.8342, 0.5597], ["Si", 0.5003, 0.3339, 0.5605], ["Si", 0.6681, 0.6676, 0.5607], ["Si", 0.835, 0.9994, 0.5603], ["Si", 0.6676, 0.1661, 0.5596], ["Si", 0.8353, 0.5007, 0.5596], ["Si", 0.0008, 0.8342, 0.5612], ["Si", 0.0019, 0.3343, 0.5598], ["C", 0.1667, 0.5, 0.5463], ["C", 0.3333, 0.8333, 0.5463], ["C", 0.1667, 1.0, 0.5463], ["C", 0.3333, 0.3333, 0.5463], ["C", 0.5, 0.6667, 0.5463], ["C", 0.5, 0.1667, 0.5463], ["C", 0.6667, 0.5, 0.5463], ["C", 0.8333, 0.8333, 0.5463], ["C", 0.6667, 1.0, 0.5463], ["C", 0.8333, 0.3333, 0.5463], ["C", 0.0, 0.6667, 0.5463], ["C", 0.0, 0.1667, 0.5463], ["Si", 0.1667, 0.5, 0.5036], ["Si", 0.3333, 0.8333, 0.5036], ["Si", 0.1667, 1.0, 0.5036], ["Si", 0.3333, 0.3333, 0.5036], ["Si", 0.5, 0.6667, 0.5036], ["Si", 0.5, 0.1667, 0.5036], ["Si", 0.6667, 0.5, 0.5036], ["Si", 0.8333, 0.8333, 0.5036], ["Si", 0.6667, 1.0, 0.5036], ["Si", 0.8333, 0.3333, 0.5036], ["Si", 0.0, 0.6667, 0.5036], ["Si", 0.0, 0.1667, 0.5036], ["C", 0.1667, 0.6667, 0.4894], ["C", 0.3333, 0.0, 0.4894], ["C", 0.1667, 0.1667, 0.4894], ["C", 0.3333, 0.5, 0.4894], ["C", 0.5, 0.8333, 0.4894], ["C", 0.5, 0.3333, 0.4894], ["C", 0.6667, 0.6667, 0.4894], ["C", 0.8333, 0.0, 0.4894], ["C", 0.6667, 0.1667, 0.4894], ["C", 0.8333, 0.5, 0.4894], ["C", 0.0, 0.8333, 0.4894], ["C", 0.0, 0.3333, 0.4894], ["Si", 0.1667, 0.6667, 0.4469], ["Si", 0.3333, 0.0, 0.4469], ["Si", 0.1667, 0.1667, 0.4469], ["Si", 0.3333, 0.5, 0.4469], ["Si", 0.5, 0.8333, 0.4469], ["Si", 0.5, 0.3333, 0.4469], ["Si", 0.6667, 0.6667, 0.4469], ["Si", 0.8333, 0.0, 0.4469], ["Si", 0.6667, 0.1667, 0.4469], ["Si", 0.8333, 0.5, 0.4469], ["Si", 0.0, 0.8333, 0.4469], ["Si", 0.0, 0.3333, 0.4469], ["C", 1.0, 0.5, 0.4329], ["C", 0.1667, 0.8333, 0.4329], ["C", 0.0, 0.0, 0.4329], ["C", 0.1667, 0.3333, 0.4329], ["C", 0.3333, 0.6667, 0.4329], ["C", 0.3333, 0.1667, 0.4329], ["C", 0.5, 0.5, 0.4329], ["C", 0.6667, 0.8333, 0.4329], ["C", 0.5, 1.0, 0.4329], ["C", 0.6667, 0.3333, 0.4329], ["C", 0.8333, 0.6667, 0.4329], ["C", 0.8333, 0.1667, 0.4329], ["Si", 1.0, 0.5, 0.3902], ["Si", 0.1667, 0.8333, 0.3902], ["Si", 0.0, 0.0, 0.3902], ["Si", 0.1667, 0.3333, 0.3902], ["Si", 0.3333, 0.6667, 0.3902], ["Si", 0.3333, 0.1667, 0.3902], ["Si", 0.5, 0.5, 0.3902], ["Si", 0.6667, 0.8333, 0.3902], ["Si", 0.5, 1.0, 0.3902], ["Si", 0.6667, 0.3333, 0.3902], ["Si", 0.8333, 0.6667, 0.3902], ["Si", 0.8333, 0.1667, 0.3902], ["C", 0.1667, 0.6667, 0.376], ["C", 0.3333, 0.0, 0.376], ["C", 0.1667, 0.1667, 0.376], ["C", 0.3333, 0.5, 0.376], ["C", 0.5, 0.8333, 0.376], ["C", 0.5, 0.3333, 0.376], ["C", 0.6667, 0.6667, 0.376], ["C", 0.8333, 0.0, 0.376], ["C", 0.6667, 0.1667, 0.376], ["C", 0.8333, 0.5, 0.376], ["C", 0.0, 0.8333, 0.376], ["C", 0.0, 0.3333, 0.376], ["H", 0.1667, 0.6667, 0.3519], ["H", 0.3333, 0.0, 0.3519], ["H", 0.1667, 0.1667, 0.3519], ["H", 0.3333, 0.5, 0.3519], ["H", 0.5, 0.8333, 0.3519], ["H", 0.5, 0.3333, 0.3519], ["H", 0.6667, 0.6667, 0.3519], ["H", 0.8333, 0.0, 0.3519], ["H", 0.6667, 0.1667, 0.3519], ["H", 0.8333, 0.5, 0.3519], ["H", 0.0, 0.8333, 0.3519], ["H", 0.0, 0.3333, 0.3519], ["Si", 0.9897, 0.4951, 0.9999], ["Si", 0.1501, 0.8279, 0.9974], ["Si", 0.9952, 0.0136, 0.9983], ["Si", 0.1616, 0.3421, 0.9988], ["Si", 0.3297, 0.677, 0.0015], ["Si", 0.3309, 0.1776, 0.9964], ["Si", 0.5006, 0.5056, 0.001], ["Si", 0.6634, 0.8379, 0.001], ["Si", 0.4942, 0.0046, 0.0023], ["Si", 0.6611, 0.3377, 0.0022], ["Si", 0.8316, 0.6828, 0.9994], ["Si", 0.8214, 0.1657, 0.0004], ["C", 0.1585, 0.6662, 0.0135], ["C", 0.323, 0.0007, 0.0111], ["C", 0.1648, 0.1757, 0.0126], ["C", 0.3315, 0.5079, 0.0128], ["C", 0.4964, 0.8387, 0.0152], ["C", 0.4962, 0.3377, 0.015], ["C", 0.6639, 0.6721, 0.0147], ["C", 0.8281, 0.0034, 0.0147], ["C", 0.6602, 0.1704, 0.0158], ["C", 0.8299, 0.5087, 0.0127], ["C", 0.9984, 0.8446, 0.0135], ["C", 0.9924, 0.332, 0.0144], ["Si", 0.1652, 0.6666, 0.0566], ["Si", 0.3306, 0.0002, 0.0556], ["Si", 0.1664, 0.1683, 0.0557], ["Si", 0.3328, 0.501, 0.0564], ["Si", 0.4996, 0.8342, 0.0575], ["Si", 0.4989, 0.3335, 0.057], ["Si", 0.6668, 0.6675, 0.0569], ["Si", 0.8331, 0.0007, 0.0568], ["Si", 0.6658, 0.1671, 0.0576], ["Si", 0.833, 0.5021, 0.0563], ["Si", 0.0004, 0.836, 0.0562], ["Si", 0.9988, 0.3324, 0.0567], ["C", 0.1667, 0.5, 0.0707], ["C", 0.3333, 0.8333, 0.0707], ["C", 0.1667, 1.0, 0.0707], ["C", 0.3333, 0.3333, 0.0707], ["C", 0.5, 0.6667, 0.0707], ["C", 0.5, 0.1667, 0.0707], ["C", 0.6667, 0.5, 0.0707], ["C", 0.8333, 0.8333, 0.0707], ["C", 0.6667, 1.0, 0.0707], ["C", 0.8333, 0.3333, 0.0707], ["C", 0.0, 0.6667, 0.0707], ["C", 0.0, 0.1667, 0.0707], ["Si", 0.1667, 0.5, 0.1134], ["Si", 0.3333, 0.8333, 0.1134], ["Si", 0.1667, 1.0, 0.1134], ["Si", 0.3333, 0.3333, 0.1134], ["Si", 0.5, 0.6667, 0.1134], ["Si", 0.5, 0.1667, 0.1134], ["Si", 0.6667, 0.5, 0.1134], ["Si", 0.8333, 0.8333, 0.1134], ["Si", 0.6667, 1.0, 0.1134], ["Si", 0.8333, 0.3333, 0.1134], ["Si", 0.0, 0.6667, 0.1134], ["Si", 0.0, 0.1667, 0.1134], ["C", 0.1667, 0.6667, 0.1276], ["C", 0.3333, 0.0, 0.1276], ["C", 0.1667, 0.1667, 0.1276], ["C", 0.3333, 0.5, 0.1276], ["C", 0.5, 0.8333, 0.1276], ["C", 0.5, 0.3333, 0.1276], ["C", 0.6667, 0.6667, 0.1276], ["C", 0.8333, 0.0, 0.1276], ["C", 0.6667, 0.1667, 0.1276], ["C", 0.8333, 0.5, 0.1276], ["C", 0.0, 0.8333, 0.1276], ["C", 0.0, 0.3333, 0.1276], ["Si", 0.1667, 0.6667, 0.1701], ["Si", 0.3333, 0.0, 0.1701], ["Si", 0.1667, 0.1667, 0.1701], ["Si", 0.3333, 0.5, 0.1701], ["Si", 0.5, 0.8333, 0.1701], ["Si", 0.5, 0.3333, 0.1701], ["Si", 0.6667, 0.6667, 0.1701], ["Si", 0.8333, 0.0, 0.1701], ["Si", 0.6667, 0.1667, 0.1701], ["Si", 0.8333, 0.5, 0.1701], ["Si", 0.0, 0.8333, 0.1701], ["Si", 0.0, 0.3333, 0.1701], ["C", 1.0, 0.5, 0.1841], ["C", 0.1667, 0.8333, 0.1841], ["C", 0.0, 0.0, 0.1841], ["C", 0.1667, 0.3333, 0.1841], ["C", 0.3333, 0.6667, 0.1841], ["C", 0.3333, 0.1667, 0.1841], ["C", 0.5, 0.5, 0.1841], ["C", 0.6667, 0.8333, 0.1841], ["C", 0.5, 1.0, 0.1841], ["C", 0.6667, 0.3333, 0.1841], ["C", 0.8333, 0.6667, 0.1841], ["C", 0.8333, 0.1667, 0.1841], ["Si", 1.0, 0.5, 0.2268], ["Si", 0.1667, 0.8333, 0.2268], ["Si", 0.0, 0.0, 0.2268], ["Si", 0.1667, 0.3333, 0.2268], ["Si", 0.3333, 0.6667, 0.2268], ["Si", 0.3333, 0.1667, 0.2268], ["Si", 0.5, 0.5, 0.2268], ["Si", 0.6667, 0.8333, 0.2268], ["Si", 0.5, 1.0, 0.2268], ["Si", 0.6667, 0.3333, 0.2268], ["Si", 0.8333, 0.6667, 0.2268], ["Si", 0.8333, 0.1667, 0.2268], ["C", 0.1667, 0.6667, 0.241], ["C", 0.3333, 0.0, 0.241], ["C", 0.1667, 0.1667, 0.241], ["C", 0.3333, 0.5, 0.241], ["C", 0.5, 0.8333, 0.241], ["C", 0.5, 0.3333, 0.241], ["C", 0.6667, 0.6667, 0.241], ["C", 0.8333, 0.0, 0.241], ["C", 0.6667, 0.1667, 0.241], ["C", 0.8333, 0.5, 0.241], ["C", 0.0, 0.8333, 0.241], ["C", 0.0, 0.3333, 0.241], ["H", 0.1667, 0.6667, 0.265], ["H", 0.3333, 0.0, 0.265], ["H", 0.1667, 0.1667, 0.265], ["H", 0.3333, 0.5, 0.265], ["H", 0.5, 0.8333, 0.265], ["H", 0.5, 0.3333, 0.265], ["H", 0.6667, 0.6667, 0.265], ["H", 0.8333, 0.0, 0.265], ["H", 0.6667, 0.1667, 0.265], ["H", 0.8333, 0.5, 0.265], ["H", 0.0, 0.8333, 0.265], ["H", 0.0, 0.3333, 0.265], ["O", 0.2971, 0.8518, 0.9148], ["Si", 0.212, 0.7264, 0.9392], ["O", 0.4325, 0.0527, 0.7689], ["O", 0.3507, 0.6713, 0.6537], ["N", 0.3895, 0.1664, 0.657], ["O", 0.1627, 0.7296, 0.8146], ["O", 0.5865, 0.4925, 0.7965], ["O", 0.6496, 0.8368, 0.9646], ["O", 0.6197, 0.9978, 0.8012], ["O", 0.2643, 0.1466, 0.8933], ["O", 0.9986, 0.5754, 0.8569], ["N", 0.5023, 0.4169, 0.9079], ["Si", 0.9997, 0.1108, 0.8333], ["Si", 0.0631, 0.4182, 0.9396], ["Si", 0.958, 0.7582, 0.9367], ["N", 0.1246, 0.2333, 0.809], ["O", 0.8107, 0.0312, 0.9017], ["O", 0.9613, 0.2104, 0.8545], ["Al", 0.2616, 0.0316, 0.7742], ["Si", 0.5919, 0.1106, 0.7812], ["O", 0.2578, 0.6673, 0.7654], ["Si", 0.1395, 0.7085, 0.7735], ["N", 0.6982, 0.3303, 0.6518], ["Si", 0.5205, 0.5966, 0.7889], ["O", 0.5125, 0.0103, 0.9636], ["O", 0.8652, 0.6165, 0.9165], ["Si", 0.1566, 0.6181, 0.8443], ["Si", 0.1122, 0.2164, 0.769], ["Al", 0.8403, 0.4899, 0.6705], ["N", 0.7091, 0.1664, 0.7491], ["Si", 0.7923, 0.0681, 0.7393], ["O", 0.9448, 0.1204, 0.756], ["Si", 0.2124, 0.3394, 0.6898], ["O", 0.5899, 0.6766, 0.6991], ["O", 0.4891, 0.5176, 0.6531], ["O", 0.7325, 0.5441, 0.8609], ["O", 0.9478, 0.7637, 0.829], ["O", 0.9778, 0.468, 0.9635], ["O", 0.2117, 0.0094, 0.8127], ["Si", 0.6759, 0.4092, 0.7915], ["O", 0.9498, 0.735, 0.7081], ["N", 0.5326, 0.2052, 0.7054], ["N", 0.8316, 0.4388, 0.7095], ["N", 0.5239, 0.8371, 0.9063], ["Al", 0.5164, 0.8496, 0.9462], ["O", 0.8765, 0.1732, 0.6507], ["O", 0.2996, 0.7214, 0.8635], ["O", 0.0303, 0.9027, 0.9142], ["N", 0.2864, 0.5201, 0.6989], ["O", 0.213, 0.0116, 0.704], ["Si", 0.5826, 0.1671, 0.8796], ["Al", 0.2867, 0.5452, 0.7452], ["O", 0.6508, 0.8549, 0.6533], ["Si", 0.3963, 0.8515, 0.8864], ["O", 0.6994, 0.8943, 0.7481], ["O", 0.5144, 0.2572, 0.865], ["Si", 0.3984, 0.2978, 0.8795], ["Si", 0.6887, 0.9105, 0.8176], ["O", 0.1505, 0.8544, 0.7634], ["O", 0.1557, 0.8215, 0.6557], ["O", 0.6216, 0.7482, 0.8058], ["Si", 0.4478, 0.6031, 0.6778], ["Si", 0.3511, 0.1615, 0.6961], ["O", 0.8409, 0.7281, 0.9638], ["Si", 0.5557, 0.1944, 0.6681], ["O", 0.7159, 0.7467, 0.8968], ["Si", 0.8798, 0.2027, 0.8848], ["N", 0.9891, 0.9897, 0.6601], ["Si", 0.1251, 0.9909, 0.8848], ["Al", 0.183, 0.6037, 0.6779], ["O", 0.6523, 0.3152, 0.9651], ["Si", 0.9298, 0.0992, 0.6766], ["Si", 0.6763, 0.8655, 0.8887], ["O", 0.2126, 0.1508, 0.7595], ["O", 0.6238, 0.2461, 0.8035], ["Si", 0.9651, 0.6045, 0.7237], ["N", 0.3464, 0.207, 0.9593], ["O", 0.5499, 0.0283, 0.6573], ["O", 0.838, 0.6385, 0.6532], ["O", 0.6638, 0.3912, 0.7552], ["N", 0.7912, 0.1552, 0.9619], ["O", 0.1572, 0.3704, 0.9621], ["N", 0.1081, 0.7769, 0.9588], ["Si", 0.1223, 0.8628, 0.83], ["O", 0.3392, 0.7239, 0.9631], ["O", 0.1677, 0.371, 0.7539], ["Si", 0.6225, 0.9438, 0.6804], ["O", 0.6619, 0.9, 0.8539], ["O", 0.1579, 0.5733, 0.9223], ["O", 0.473, 0.0037, 0.8688], ["O", 0.8631, 0.9962, 0.8137], ["O", 0.3285, 0.3603, 0.855], ["O", 0.019, 0.5124, 0.6538], ["Si", 0.6492, 0.1736, 0.9501], ["Si", 0.8689, 0.593, 0.8401], ["N", 0.4823, 0.6242, 0.7532], ["O", 0.0503, 0.2222, 0.6988], ["O", 0.3306, 0.3002, 0.7016], ["O", 0.1938, 0.3443, 0.6528], ["O", 0.1697, 0.8873, 0.8655], ["N", 0.7805, 0.0429, 0.6995], ["O", 0.3634, 0.5085, 0.8044], ["O", 0.1206, 0.6368, 0.7098], ["O", 0.9838, 0.0383, 0.9623], ["O", 0.5126, 0.5066, 0.9641], ["Al", 0.904, 0.1078, 0.9385], ["O", 0.5036, 0.8435, 0.7059], ["Si", 0.2474, 0.3912, 0.8268], ["Si", 0.5746, 0.7606, 0.7295], ["Si", 0.689, 0.3002, 0.729], ["O", 0.9809, 0.5899, 0.7599], ["O", 0.7512, 0.2271, 0.872], ["O", 0.0355, 0.0243, 0.8593], ["Si", 0.4499, 0.3618, 0.9433], ["Al", 0.7015, 0.5767, 0.8974], ["N", 0.9813, 0.2819, 0.9153], ["Al", 0.0643, 0.878, 0.6837], ["O", 0.1613, 0.4756, 0.8368], ["O", 0.5949, 0.1693, 0.9165], ["O", 0.8277, 0.5018, 0.8091]]}, "structure_after_r2scan": {"lattice_angstrom": [[9.228, 5.328, 0.0], [-9.228, 5.328, 0.0], [0.0, 0.0, 44.416]], "sites_fractional": [["Si", 0.0078, 0.4994, 0.6161], ["Si", 0.1673, 0.8301, 0.619], ["Si", 0.0005, 0.9934, 0.6208], ["Si", 0.1748, 0.3309, 0.6166], ["Si", 0.3392, 0.6651, 0.6154], ["Si", 0.3448, 0.1643, 0.6197], ["Si", 0.503, 0.5002, 0.6165], ["Si", 0.6708, 0.8357, 0.6168], ["Si", 0.5095, 0.9993, 0.616], ["Si", 0.6769, 0.3339, 0.6147], ["Si", 0.8374, 0.6613, 0.6176], ["Si", 0.845, 0.1667, 0.6153], ["C", 0.1731, 0.6673, 0.6034], ["C", 0.3388, 0.9961, 0.6043], ["C", 0.1723, 0.1613, 0.6052], ["C", 0.3372, 0.499, 0.6019], ["C", 0.5037, 0.8322, 0.6026], ["C", 0.5054, 0.3339, 0.6033], ["C", 0.6712, 0.6676, 0.604], ["C", 0.8383, 0.9972, 0.6027], ["C", 0.6734, 0.1636, 0.6019], ["C", 0.8417, 0.4996, 0.6015], ["C", 0.0027, 0.8313, 0.6039], ["C", 0.0089, 0.3346, 0.6023], ["Si", 0.1676, 0.667, 0.5605], ["Si", 0.334, 0.9992, 0.561], ["Si", 0.1677, 0.1649, 0.5615], ["Si", 0.3335, 0.4996, 0.5599], ["Si", 0.5004, 0.8336, 0.5599], ["Si", 0.5002, 0.3335, 0.5606], ["Si", 0.668, 0.6673, 0.5608], ["Si", 0.8346, 0.9989, 0.5605], ["Si", 0.6675, 0.1656, 0.5598], ["Si", 0.8351, 0.5003, 0.5598], ["Si", 0.0004, 0.8336, 0.5612], ["Si", 0.0017, 0.3339, 0.5601], ["C", 0.1667, 0.5, 0.5463], ["C", 0.3333, 0.8333, 0.5463], ["C", 0.1667, 1.0, 0.5463], ["C", 0.3333, 0.3333, 0.5463], ["C", 0.5, 0.6667, 0.5463], ["C", 0.5, 0.1667, 0.5463], ["C", 0.6667, 0.5, 0.5463], ["C", 0.8333, 0.8333, 0.5463], ["C", 0.6667, 1.0, 0.5463], ["C", 0.8333, 0.3333, 0.5463], ["C", 0.0, 0.6667, 0.5463], ["C", 0.0, 0.1667, 0.5463], ["Si", 0.1667, 0.5, 0.5036], ["Si", 0.3333, 0.8333, 0.5036], ["Si", 0.1667, 1.0, 0.5036], ["Si", 0.3333, 0.3333, 0.5036], ["Si", 0.5, 0.6667, 0.5036], ["Si", 0.5, 0.1667, 0.5036], ["Si", 0.6667, 0.5, 0.5036], ["Si", 0.8333, 0.8333, 0.5036], ["Si", 0.6667, 1.0, 0.5036], ["Si", 0.8333, 0.3333, 0.5036], ["Si", 0.0, 0.6667, 0.5036], ["Si", 0.0, 0.1667, 0.5036], ["C", 0.1667, 0.6667, 0.4894], ["C", 0.3333, 0.0, 0.4894], ["C", 0.1667, 0.1667, 0.4894], ["C", 0.3333, 0.5, 0.4894], ["C", 0.5, 0.8333, 0.4894], ["C", 0.5, 0.3333, 0.4894], ["C", 0.6667, 0.6667, 0.4894], ["C", 0.8333, 0.0, 0.4894], ["C", 0.6667, 0.1667, 0.4894], ["C", 0.8333, 0.5, 0.4894], ["C", 0.0, 0.8333, 0.4894], ["C", 0.0, 0.3333, 0.4894], ["Si", 0.1667, 0.6667, 0.4469], ["Si", 0.3333, 0.0, 0.4469], ["Si", 0.1667, 0.1667, 0.4469], ["Si", 0.3333, 0.5, 0.4469], ["Si", 0.5, 0.8333, 0.4469], ["Si", 0.5, 0.3333, 0.4469], ["Si", 0.6667, 0.6667, 0.4469], ["Si", 0.8333, 0.0, 0.4469], ["Si", 0.6667, 0.1667, 0.4469], ["Si", 0.8333, 0.5, 0.4469], ["Si", 0.0, 0.8333, 0.4469], ["Si", 0.0, 0.3333, 0.4469], ["C", 1.0, 0.5, 0.4329], ["C", 0.1667, 0.8333, 0.4329], ["C", 0.0, 0.0, 0.4329], ["C", 0.1667, 0.3333, 0.4329], ["C", 0.3333, 0.6667, 0.4329], ["C", 0.3333, 0.1667, 0.4329], ["C", 0.5, 0.5, 0.4329], ["C", 0.6667, 0.8333, 0.4329], ["C", 0.5, 1.0, 0.4329], ["C", 0.6667, 0.3333, 0.4329], ["C", 0.8333, 0.6667, 0.4329], ["C", 0.8333, 0.1667, 0.4329], ["Si", 1.0, 0.5, 0.3902], ["Si", 0.1667, 0.8333, 0.3902], ["Si", 0.0, 0.0, 0.3902], ["Si", 0.1667, 0.3333, 0.3902], ["Si", 0.3333, 0.6667, 0.3902], ["Si", 0.3333, 0.1667, 0.3902], ["Si", 0.5, 0.5, 0.3902], ["Si", 0.6667, 0.8333, 0.3902], ["Si", 0.5, 1.0, 0.3902], ["Si", 0.6667, 0.3333, 0.3902], ["Si", 0.8333, 0.6667, 0.3902], ["Si", 0.8333, 0.1667, 0.3902], ["C", 0.1667, 0.6667, 0.376], ["C", 0.3333, 0.0, 0.376], ["C", 0.1667, 0.1667, 0.376], ["C", 0.3333, 0.5, 0.376], ["C", 0.5, 0.8333, 0.376], ["C", 0.5, 0.3333, 0.376], ["C", 0.6667, 0.6667, 0.376], ["C", 0.8333, 0.0, 0.376], ["C", 0.6667, 0.1667, 0.376], ["C", 0.8333, 0.5, 0.376], ["C", 0.0, 0.8333, 0.376], ["C", 0.0, 0.3333, 0.376], ["H", 0.1667, 0.6667, 0.3519], ["H", 0.3333, 0.0, 0.3519], ["H", 0.1667, 0.1667, 0.3519], ["H", 0.3333, 0.5, 0.3519], ["H", 0.5, 0.8333, 0.3519], ["H", 0.5, 0.3333, 0.3519], ["H", 0.6667, 0.6667, 0.3519], ["H", 0.8333, 0.0, 0.3519], ["H", 0.6667, 0.1667, 0.3519], ["H", 0.8333, 0.5, 0.3519], ["H", 0.0, 0.8333, 0.3519], ["H", 0.0, 0.3333, 0.3519], ["Si", 0.989, 0.4919, 0.9999], ["Si", 0.1495, 0.8241, 0.9975], ["Si", 0.994, 0.0096, 0.9983], ["Si", 0.1604, 0.3385, 0.999], ["Si", 0.3282, 0.6728, 0.0017], ["Si", 0.3291, 0.1742, 0.9967], ["Si", 0.4991, 0.5021, 0.0009], ["Si", 0.662, 0.8342, 0.0009], ["Si", 0.4929, 0.001, 0.0023], ["Si", 0.6596, 0.334, 0.0019], ["Si", 0.8302, 0.6786, 0.9995], ["Si", 0.8206, 0.1625, 0.0004], ["C", 0.1576, 0.6629, 0.0136], ["C", 0.3224, 0.9978, 0.0111], ["C", 0.1631, 0.1722, 0.0128], ["C", 0.3306, 0.5045, 0.0128], ["C", 0.495, 0.8354, 0.0152], ["C", 0.4954, 0.3348, 0.015], ["C", 0.6625, 0.6687, 0.0146], ["C", 0.8269, 0.0002, 0.0147], ["C", 0.6591, 0.1674, 0.0158], ["C", 0.8288, 0.5051, 0.0126], ["C", 0.9974, 0.8411, 0.0135], ["C", 0.9916, 0.3294, 0.0146], ["Si", 0.1649, 0.666, 0.0565], ["Si", 0.3304, 0.9996, 0.0555], ["Si", 0.1661, 0.1677, 0.0557], ["Si", 0.3328, 0.5006, 0.0563], ["Si", 0.4995, 0.8337, 0.0573], ["Si", 0.499, 0.3332, 0.0568], ["Si", 0.6665, 0.667, 0.0568], ["Si", 0.8328, 0.0002, 0.0567], ["Si", 0.6656, 0.1667, 0.0575], ["Si", 0.8327, 0.5014, 0.0562], ["Si", 0.0004, 0.8357, 0.0561], ["Si", 0.9986, 0.3318, 0.0566], ["C", 0.1667, 0.5, 0.0707], ["C", 0.3333, 0.8333, 0.0707], ["C", 0.1667, 1.0, 0.0707], ["C", 0.3333, 0.3333, 0.0707], ["C", 0.5, 0.6667, 0.0707], ["C", 0.5, 0.1667, 0.0707], ["C", 0.6667, 0.5, 0.0707], ["C", 0.8333, 0.8333, 0.0707], ["C", 0.6667, 1.0, 0.0707], ["C", 0.8333, 0.3333, 0.0707], ["C", 0.0, 0.6667, 0.0707], ["C", 0.0, 0.1667, 0.0707], ["Si", 0.1667, 0.5, 0.1134], ["Si", 0.3333, 0.8333, 0.1134], ["Si", 0.1667, 1.0, 0.1134], ["Si", 0.3333, 0.3333, 0.1134], ["Si", 0.5, 0.6667, 0.1134], ["Si", 0.5, 0.1667, 0.1134], ["Si", 0.6667, 0.5, 0.1134], ["Si", 0.8333, 0.8333, 0.1134], ["Si", 0.6667, 1.0, 0.1134], ["Si", 0.8333, 0.3333, 0.1134], ["Si", 0.0, 0.6667, 0.1134], ["Si", 0.0, 0.1667, 0.1134], ["C", 0.1667, 0.6667, 0.1276], ["C", 0.3333, 0.0, 0.1276], ["C", 0.1667, 0.1667, 0.1276], ["C", 0.3333, 0.5, 0.1276], ["C", 0.5, 0.8333, 0.1276], ["C", 0.5, 0.3333, 0.1276], ["C", 0.6667, 0.6667, 0.1276], ["C", 0.8333, 0.0, 0.1276], ["C", 0.6667, 0.1667, 0.1276], ["C", 0.8333, 0.5, 0.1276], ["C", 0.0, 0.8333, 0.1276], ["C", 0.0, 0.3333, 0.1276], ["Si", 0.1667, 0.6667, 0.1701], ["Si", 0.3333, 0.0, 0.1701], ["Si", 0.1667, 0.1667, 0.1701], ["Si", 0.3333, 0.5, 0.1701], ["Si", 0.5, 0.8333, 0.1701], ["Si", 0.5, 0.3333, 0.1701], ["Si", 0.6667, 0.6667, 0.1701], ["Si", 0.8333, 0.0, 0.1701], ["Si", 0.6667, 0.1667, 0.1701], ["Si", 0.8333, 0.5, 0.1701], ["Si", 0.0, 0.8333, 0.1701], ["Si", 0.0, 0.3333, 0.1701], ["C", 1.0, 0.5, 0.1841], ["C", 0.1667, 0.8333, 0.1841], ["C", 0.0, 0.0, 0.1841], ["C", 0.1667, 0.3333, 0.1841], ["C", 0.3333, 0.6667, 0.1841], ["C", 0.3333, 0.1667, 0.1841], ["C", 0.5, 0.5, 0.1841], ["C", 0.6667, 0.8333, 0.1841], ["C", 0.5, 1.0, 0.1841], ["C", 0.6667, 0.3333, 0.1841], ["C", 0.8333, 0.6667, 0.1841], ["C", 0.8333, 0.1667, 0.1841], ["Si", 1.0, 0.5, 0.2268], ["Si", 0.1667, 0.8333, 0.2268], ["Si", 0.0, 0.0, 0.2268], ["Si", 0.1667, 0.3333, 0.2268], ["Si", 0.3333, 0.6667, 0.2268], ["Si", 0.3333, 0.1667, 0.2268], ["Si", 0.5, 0.5, 0.2268], ["Si", 0.6667, 0.8333, 0.2268], ["Si", 0.5, 1.0, 0.2268], ["Si", 0.6667, 0.3333, 0.2268], ["Si", 0.8333, 0.6667, 0.2268], ["Si", 0.8333, 0.1667, 0.2268], ["C", 0.1667, 0.6667, 0.241], ["C", 0.3333, 0.0, 0.241], ["C", 0.1667, 0.1667, 0.241], ["C", 0.3333, 0.5, 0.241], ["C", 0.5, 0.8333, 0.241], ["C", 0.5, 0.3333, 0.241], ["C", 0.6667, 0.6667, 0.241], ["C", 0.8333, 0.0, 0.241], ["C", 0.6667, 0.1667, 0.241], ["C", 0.8333, 0.5, 0.241], ["C", 0.0, 0.8333, 0.241], ["C", 0.0, 0.3333, 0.241], ["H", 0.1667, 0.6667, 0.265], ["H", 0.3333, 0.0, 0.265], ["H", 0.1667, 0.1667, 0.265], ["H", 0.3333, 0.5, 0.265], ["H", 0.5, 0.8333, 0.265], ["H", 0.5, 0.3333, 0.265], ["H", 0.6667, 0.6667, 0.265], ["H", 0.8333, 0.0, 0.265], ["H", 0.6667, 0.1667, 0.265], ["H", 0.8333, 0.5, 0.265], ["H", 0.0, 0.8333, 0.265], ["H", 0.0, 0.3333, 0.265], ["O", 0.2962, 0.843, 0.9152], ["Si", 0.2086, 0.7178, 0.9394], ["O", 0.4285, 0.0343, 0.7692], ["O", 0.3465, 0.6624, 0.6542], ["N", 0.3878, 0.1588, 0.657], ["O", 0.1563, 0.7115, 0.8151], ["O", 0.5802, 0.4752, 0.797], ["O", 0.6459, 0.8308, 0.9647], ["O", 0.6175, 0.9821, 0.8013], ["O", 0.2618, 0.1326, 0.8935], ["O", 0.994, 0.5585, 0.8576], ["N", 0.4976, 0.4053, 0.9078], ["Si", 0.996, 0.095, 0.8333], ["Si", 0.0596, 0.41, 0.9395], ["Si", 0.954, 0.7479, 0.9369], ["N", 0.1204, 0.2181, 0.809], ["O", 0.8065, 0.0198, 0.902], ["O", 0.9586, 0.1948, 0.8547], ["Al", 0.2577, 0.0127, 0.7745], ["Si", 0.5884, 0.0946, 0.7814], ["O", 0.2503, 0.6454, 0.7667], ["Si", 0.1336, 0.6897, 0.7741], ["N", 0.6953, 0.326, 0.6522], ["Si", 0.5163, 0.5809, 0.7891], ["O", 0.5102, 0.0043, 0.9637], ["O", 0.8602, 0.6035, 0.9175], ["Si", 0.1521, 0.602, 0.8447], ["Si", 0.1098, 0.1996, 0.769], ["Al", 0.8359, 0.4863, 0.671], ["N", 0.7062, 0.1533, 0.7495], ["Si", 0.7898, 0.0559, 0.7394], ["O", 0.9421, 0.1061, 0.7559], ["Si", 0.2092, 0.3298, 0.6898], ["O", 0.5871, 0.6672, 0.6989], ["O", 0.4865, 0.5102, 0.6531], ["O", 0.7291, 0.5292, 0.8618], ["O", 0.9429, 0.7466, 0.8297], ["O", 0.975, 0.4607, 0.9635], ["O", 0.2073, 0.9909, 0.8129], ["Si", 0.6696, 0.3917, 0.7921], ["O", 0.9483, 0.7219, 0.7079], ["N", 0.5288, 0.1944, 0.7056], ["N", 0.8266, 0.4278, 0.7097], ["N", 0.5201, 0.8242, 0.9065], ["Al", 0.5126, 0.8428, 0.9462], ["O", 0.8745, 0.1678, 0.651], ["O", 0.2949, 0.7074, 0.8639], ["O", 0.0264, 0.8906, 0.9142], ["N", 0.285, 0.5099, 0.6993], ["O", 0.2089, 0.9999, 0.7039], ["Si", 0.58, 0.1546, 0.8793], ["Al", 0.2846, 0.5295, 0.7458], ["O", 0.6473, 0.8476, 0.6534], ["Si", 0.3926, 0.8389, 0.8865], ["O", 0.6978, 0.8815, 0.7478], ["O", 0.5111, 0.2445, 0.8649], ["Si", 0.3949, 0.2842, 0.8795], ["Si", 0.6857, 0.8945, 0.8178], ["O", 0.1473, 0.836, 0.7636], ["O", 0.1525, 0.8175, 0.6554], ["O", 0.6171, 0.7315, 0.8063], ["Si", 0.4444, 0.594, 0.6777], ["Si", 0.3472, 0.1497, 0.696], ["O", 0.8387, 0.7229, 0.964], ["Si", 0.5543, 0.1883, 0.6684], ["O", 0.7134, 0.7351, 0.8976], ["Si", 0.8773, 0.1909, 0.8847], ["N", 0.9852, 0.9822, 0.6601], ["Si", 0.1224, 0.9773, 0.8847], ["Al", 0.1788, 0.5904, 0.6785], ["O", 0.649, 0.3079, 0.9649], ["Si", 0.9262, 0.0914, 0.6766], ["Si", 0.6731, 0.853, 0.8889], ["O", 0.2081, 0.1312, 0.7599], ["O", 0.6174, 0.2284, 0.8039], ["Si", 0.9619, 0.5913, 0.724], ["N", 0.341, 0.2008, 0.9595], ["O", 0.5485, 0.0218, 0.6575], ["O", 0.8354, 0.6345, 0.6533], ["O", 0.6593, 0.3757, 0.7558], ["N", 0.7889, 0.1493, 0.962], ["O", 0.155, 0.3653, 0.9622], ["N", 0.1044, 0.7673, 0.9591], ["Si", 0.1172, 0.8455, 0.8304], ["O", 0.3361, 0.7169, 0.9634], ["O", 0.1685, 0.3541, 0.7536], ["Si", 0.6188, 0.935, 0.6807], ["O", 0.6588, 0.8858, 0.8541], ["O", 0.1547, 0.5652, 0.9224], ["O", 0.4699, 0.9908, 0.8688], ["O", 0.8598, 0.979, 0.8139], ["O", 0.324, 0.3456, 0.8552], ["O", 0.0158, 0.5072, 0.6542], ["Si", 0.6474, 0.1673, 0.95], ["Si", 0.864, 0.5759, 0.8407], ["N", 0.4804, 0.6108, 0.7532], ["O", 0.0467, 0.2142, 0.6988], ["O", 0.3254, 0.288, 0.7014], ["O", 0.1904, 0.3387, 0.653], ["O", 0.1659, 0.8719, 0.8659], ["N", 0.777, 0.0335, 0.6995], ["O", 0.3584, 0.4929, 0.8043], ["O", 0.1178, 0.622, 0.7106], ["O", 0.982, 0.033, 0.9624], ["O", 0.5102, 0.5002, 0.9639], ["Al", 0.8999, 0.0994, 0.9386], ["O", 0.5002, 0.8328, 0.7061], ["Si", 0.2432, 0.3757, 0.8268], ["Si", 0.5713, 0.7482, 0.7296], ["Si", 0.6862, 0.2879, 0.7294], ["O", 0.9747, 0.5733, 0.7603], ["O", 0.7482, 0.2138, 0.8716], ["O", 0.0319, 0.009, 0.8594], ["Si", 0.4451, 0.3543, 0.9433], ["Al", 0.6979, 0.5647, 0.898], ["N", 0.9781, 0.2725, 0.9153], ["Al", 0.0599, 0.8678, 0.6834], ["O", 0.1581, 0.4601, 0.8376], ["O", 0.5929, 0.1591, 0.9163], ["O", 0.8212, 0.4837, 0.8099]]}, "definitions": "The barrier for holes is the channel's valence edge less the insulator's, and that for electrons is the insulator's conduction edge less the channel's. By our own rule, the glass's valence edge passes over one filled level for every 20 anions, which in oxides usually puts it 0.2 to 0.7 eV under the highest, and with nitrogen can put it further. Its conduction edge passes over up to as many empty levels that are spread over fewer than ten atoms.", "run_times": ["r²SCAN and HSE06 on the channel's crystal (8 atoms): 8 s on 16 vCPUs (Intel Xeon).", "melt, quench and vibrations of the glass with PET-MAD, 6 runs (120 atoms): 2,501 to 3,074 s each on 4 vCPUs (AMD EPYC).", "r²SCAN relaxation of the glass in the DFT code, 6 runs (120 atoms): 108 to 483 s each on 16 vCPUs (AMD EPYC, Intel Xeon).", "levels of the glass in the DFT code, once with HSE06 and twice with dielectric-dependent PBE0, 6 runs (120 atoms): 172 to 740 s each on 16 vCPUs (AMD EPYC, Intel Xeon).", "melt and quench of the insulator on the channel with PET-MAD, 10 runs (288 atoms): 874 to 2,252 s each on 16 vCPUs (AMD EPYC, Intel Xeon).", "r²SCAN relaxation of the stack in the DFT code, 10 runs (384 atoms): 168 to 975 s each on 16 vCPUs (AMD EPYC, Intel Xeon)."]}